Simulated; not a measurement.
{"property": "migration barrier of a dopant or an impurity", "host": "BN", "host_structure": "zinc-blende", "guest": "Hf", "defect": "interstitial Hf", "charge": 2, "unpaired_electrons": 0, "choice_of_charge": "A rough first look in r²SCAN tried the charges +4, +3 and +2. This one was taken as the lowest of those over part of the gap. It needn't be the stable one at a given Fermi level.", "definition": "The highest point of the lowest path that was found on which the guest can travel without end in at least one direction, counted from the defect's lowest form (a form is a relaxed local minimum), at a fixed charge and spin. As for diffusion in equilibrium, the path needn't pass through that form, though a guest that starts there has to get out of it first. The guest may take a host atom's site while that atom stays beside it (within 3.3 Å for the lowest form, unless the path has a lower one, and about 4.7 Å on the way, or 0.3 Å more in the larger cell). It leaves out the energy to form the defect, and any trapping at others.", "method": "Plane-wave PAW DFT in our DFT code, on the host's r²SCAN lattice, with the supercell fixed and all atoms free. Forms were relaxed from many starts and joined by climbing-image elastic bands, in r²SCAN at 420 eV, in 128 sites with one mean-value k-point. The search then went on from its low forms and hops in 432 sites with the Γ point. In all it took 208 relaxations and 240 bands in r²SCAN. r²SCAN's barrier is from single points on the deciding structures, at 520 eV with one mean-value k-point. HSE06's adds to each of those the change from r²SCAN to HSE06 in the 128-site cell, where both relaxed the forms and the bands. HSE06 had no search of its own. The barrier has no spin polarisation. Single points at 420 eV, with the searches' k-points, then tested the lowest form and the highest saddle against r²SCAN's triplet and, if that lay under 2.5 eV above, against a start with opposite spins. Warnings about magnetism can come from those. A charged cell has a uniform background, and no correction, which would nearly cancel in a barrier. There is no zero-point, thermal, spin–orbit or added dispersion term.", "known_errors": "Against measured barriers of interstitials, r²SCAN missed 13 in covalent semiconductors, mostly silicon, by 0.11 eV on average (at worst 0.75 too low); 5 of H, Li and He in TiO₂, SnO₂ and In₂O₃ by 0.42 eV on average (at worst 1.15 too low); and 10 loosely measured ones, most in nitrides, by 0.43 eV on average (at worst 1.15 too low). HSE06 did about as well. None was of a halogen or in HfO₂, ZrO₂ or Al₂O₃, and a measured barrier can include trapping or be along a harder direction. The search can miss a lower form or path. A second one, with other random starts and twice the effort, moved 3 of 97 barriers by over 0.1 eV. VASP, on the same structures, came within 0.02 eV of 18 r²SCAN barriers of closed-shell defects in hosts with a gap, on average, and 0.11 at worst.", "migration_barrier_eV": {"r2SCAN": 3.82, "HSE06": 3.95}, "r2SCAN_barrier_is_for_travel": "in all three dimensions", "directions": {"about": "These are r²SCAN's as relaxed, and those by extent count from form A. Directions and planes are in the conventional cell, and stand for their equivalents, which together may span more dimensions than one path does. All but the lowest had a lighter search, and so are upper bounds.", "r2SCAN_barriers_by_extent_of_travel_eV": {"in all three dimensions": 3.84}, "if_it_never_rests_on_a_host_site": {"r2SCAN_barrier_eV": 1.52, "from_a_form_whose_r2SCAN_energy_is_eV": 2.32, "which_is": "Hf 0.7 Å from a site of B, with a displaced B atom 2.0 Å from it. Nearest to the guest are 3 N at 1.87 to 1.96 Å, 1 B at 1.98 Å, 3 B at 2.22 to 2.27 Å and 1 N at 2.31 Å."}}, "path": {"about": "Structures and energies here are r²SCAN's as relaxed, before the final single points, and energies count from form A. A letter stands for all of a form's copies by symmetry, and a hop may be taken either way. Up to five of the lowest forms are listed, with those on the path. Other atoms than those named may lie well off their sites.", "forms": {"A": {"r2SCAN_energy_eV": 0.0, "is": "Hf on a site of B, with a displaced B atom 2.5 Å from it. Nearest to the guest are 4 N at 1.91 to 1.94 Å."}, "B": {"r2SCAN_energy_eV": 0.7, "is": "Hf on a site of B, with a displaced B atom 2.3 Å from it. Nearest to the guest are 4 N at 1.92 to 1.95 Å and 1 B at 2.27 Å."}, "C": {"r2SCAN_energy_eV": 1.47, "is": "Hf on a site of B, with a displaced B atom 2.2 Å from it. Nearest to the guest are 4 N at 1.88 to 1.96 Å and 1 B at 2.19 Å."}, "D": {"r2SCAN_energy_eV": 1.53, "is": "Hf 0.3 Å from a site of B, with a displaced B atom 2.2 Å from it. Nearest to the guest are 4 N at 1.88 to 2.11 Å and 1 B at 2.16 Å."}, "E": {"r2SCAN_energy_eV": 1.7, "is": "Hf on a site of B, with a displaced B atom 2.1 Å from it. Nearest to the guest are 4 N at 1.90 to 2.03 Å and 1 B at 2.08 Å."}, "F": {"r2SCAN_energy_eV": 2.82, "is": "Hf between the sites. Nearest to the guest are 1 N at 1.74 Å, 2 B at 1.90 to 1.91 Å and 4 N at 2.11 Å."}}, "hops": [{"hop": 1, "between": ["F", "A"], "largest_moves": "B by 2.0 Å and Hf by 1.3 Å", "r2SCAN_energies_along_it_eV": [2.82, 3.84, 2.53, 2.54, 1.55, 1.5, 0.71, 0.51, 0.0], "is_the_highest": true, "its_moments_or_occupations_change_on_the_way": true}, {"hop": 2, "between": ["A", "C"], "largest_moves": "B by 1.5 Å", "r2SCAN_energies_along_it_eV": [0.0, 0.45, 0.81, 1.42, 1.68, 1.48, 1.47]}, {"hop": 3, "between": ["C", "E"], "largest_moves": "B by 0.8 Å", "r2SCAN_energies_along_it_eV": [1.47, 1.55, 1.84, 2.05, 1.7]}], "a_sequence_of_hops_that_repeats": [1, 1, 2, 3, 3, 2], "at_the_highest_saddle": "Nearest to the guest are 5 N at 1.80 to 2.21 Å and 4 B at 1.98 to 2.20 Å."}, "other_spins_with_energies_over_this_lowest_form": [{"unpaired_electrons": 2, "lowest_form_eV": {"r2SCAN_in_the_smaller_cell": 1.41}, "top_of_its_path_eV": {"r2SCAN_in_the_smaller_cell": 4.28}}], "r2SCAN_as_relaxed_by_sites_in_the_supercell_eV": {"128": 3.75, "432": 3.84, "128, for the larger cell's form and saddle": 3.8}, "structures": {"about": "The cells are the host's r²SCAN ones. The atoms are those within 4.5 Å of the guest, in Å from it, as r²SCAN relaxed them. The saddle needn't lie beside the lowest form.", "space_group": "F-43m (216)", "conventional_cell_ang": [[3.61, 0.0, 0.0], [0.0, 3.61, 0.0], [0.0, 0.0, 3.61]], "supercell_ang": [[0.0, 10.829, 10.829], [10.829, 0.0, 10.829], [10.829, 10.829, 0.0]], "lowest_form": ["Hf 0.00 0.00 0.00", "N -0.99 1.13 1.18", "N 1.18 1.13 -0.99", "N 1.15 -1.04 1.15", "N -0.86 -1.50 -0.86", "B -1.66 -0.75 -1.66", "B -1.67 0.72 -1.67", "B -1.76 0.06 1.98", "B 1.98 0.06 -1.76", "B -1.76 2.01 0.19", "B 0.19 2.01 -1.76", "B 0.17 -2.03 -1.76", "B -1.76 -2.03 0.17", "B 0.12 -1.85 1.98", "B 1.98 -1.85 0.12", "B 0.09 1.91 1.97", "B 1.97 1.91 0.09", "B 1.96 0.01 1.96", "N 0.98 -0.88 -2.58", "N -2.58 -0.88 0.98", "N -0.78 2.80 -0.78", "N -2.68 1.15 -0.76", "N -0.76 1.15 -2.68", "N -0.80 -0.87 2.81", "N 2.81 -0.87 -0.80", "N 1.07 -2.77 -0.80", "N -0.80 -2.77 1.07", "N 1.01 2.75 1.01", "N 1.00 0.93 2.81", "N 2.81 0.93 1.00", "B -3.52 0.04 0.11", "B 0.11 0.04 -3.52", "B 0.12 -3.65 0.12", "B 0.12 3.69 0.12", "B 0.11 0.03 3.73", "B 3.73 0.03 0.11", "N -2.64 -1.04 -2.64", "N -0.78 -2.81 -2.68", "N -2.68 -2.81 -0.78", "N -2.64 0.94 2.85", "N 2.85 0.94 -2.64", "N -2.65 2.83 1.05", "N 1.05 2.83 -2.65", "N -0.80 2.78 2.85", "N 2.85 2.78 -0.80", "N 1.02 -2.72 2.85", "N 2.85 -2.72 1.02", "N 2.84 -0.88 2.84", "B -1.67 -1.88 -3.58", "B -3.58 -1.88 -1.67", "B -3.52 -1.79 1.92", "B 1.92 -1.79 -3.52", "B -1.71 -3.67 -1.71", "B -3.58 1.95 -1.71", "B -1.71 1.95 -3.58", "B -1.71 3.70 -1.71", "B -3.53 1.86 1.93", "B 1.93 1.86 -3.53", "B -1.71 -1.78 3.73", "B 3.73 -1.78 -1.71", "B 1.95 -3.64 -1.71", "B -1.71 -3.64 1.95"], "highest_saddle": ["Hf 0.00 0.00 0.00", "N -0.21 1.77 0.24", "B 1.70 0.18 -0.99", "N -0.40 -0.76 -1.79", "B -1.42 0.18 1.41", "N 1.98 -0.52 0.21", "N -0.24 -0.62 2.09", "B -1.22 -1.63 -0.82", "B 0.61 -1.67 1.30", "N -2.11 -0.61 0.24", "N -0.21 -2.40 0.22", "B -1.12 2.32 -0.70", "B 0.74 2.33 1.15", "N 1.79 1.38 -1.66", "B -1.15 0.31 -2.54", "N -1.99 1.25 -1.57", "N 1.61 1.25 2.01", "B 2.66 0.40 1.18", "B 0.67 -1.51 -2.54", "B -2.95 0.36 -0.69", "B 0.73 0.37 2.96", "B 2.65 -1.55 -0.70", "N -2.07 1.27 2.09", "N 1.62 -2.37 -1.58", "B 0.70 2.19 -2.51", "B 0.72 -3.30 -0.70", "B 2.62 2.26 -0.67", "N -0.18 3.12 -1.63", "B -2.98 -1.52 1.14", "N 1.62 -2.38 2.05", "B -1.16 -1.52 3.00", "N 1.68 3.14 0.22", "N -0.19 1.24 -3.38", "N -2.09 -2.45 -1.62", "B -1.14 -3.32 1.14", "B 2.61 0.36 -2.63", "N 3.49 1.31 0.24", "N -2.03 -2.39 2.04", "N -2.06 3.13 0.22", "N -0.19 3.13 2.08", "N 1.61 -0.55 -3.40", "B -2.94 2.18 1.11", "B -1.09 2.18 2.95", "N 3.47 -0.56 -1.63", "N -3.82 1.26 0.22", "N -0.19 1.25 3.83", "N -2.05 -0.56 -3.44", "N 3.47 -0.55 2.06", "B 0.73 4.00 -0.70", "B 2.54 -1.44 2.95", "B -2.95 -1.47 -2.53", "N -3.82 -0.56 -1.59", "N 1.61 -0.55 3.83", "N -0.20 -2.41 -3.44", "N 3.47 -2.40 0.22", "B -2.97 0.34 2.98", "B 2.53 -3.29 1.12", "B -1.11 4.00 1.13", "B -1.11 -3.31 -2.53", "B 0.70 0.35 -4.30", "N -3.83 -0.57 2.04", "N -2.02 -0.57 3.85", "B -2.91 2.16 -2.49", "B 4.37 0.38 -0.68", "B 2.53 2.18 2.94", "N -0.20 -4.17 -1.59", "N 1.61 -4.17 0.22", "B -2.95 -3.31 -0.69", "B 0.69 -3.30 2.97"]}, "warnings_in_any_run_including_those_set_aside": {"cutoff_below_recommended": "The cutoff of 420 eV is below the recommended 500 eV.", "changed_orbitals": "An atom's p, d or f electrons moved to other orbitals or atoms between two SCF runs.", "lost_moment": "An atom or the cell lost its initial magnetic moment.", "changed_spin": "The magnetic moment of an atom or the cell changed by 0.1 Bohr magnetons between two SCF runs.", "neb_end_point": "The last end point is at least 0.471 eV higher than another geometry on the same side of the energy maximum, so the barrier from this end point is underestimated.", "neb_electronic_states": "The barrier may be based on energies from two different electronic states.", "barrier_in_doubt": "The path is highest at an end point, so it has no barrier, to the accuracy of force_tolerance."}, "run_times": ["a first look at one charge, with several r²SCAN relaxations side by side, in our DFT code (129 atoms): 204 s on 16 vCPUs (AMD EPYC).", "a stretch of the search, which is many r²SCAN relaxations and elastic bands, in our DFT code, 7 runs (129 to 433 atoms): 1,678 to 7,096 s each on 16 vCPUs (AMD EPYC).", "r²SCAN single point, in our DFT code, 6 runs (129 atoms): 8 to 17 s each on 16 vCPUs (AMD EPYC).", "r²SCAN single point, at the higher cutoff and on the finer mesh, in our DFT code, 3 runs (433 atoms): 69 to 76 s each on 16 vCPUs (AMD EPYC).", "relaxations in r²SCAN and then in HSE06, in our DFT code (129 atoms): 67 s on 16 vCPUs (AMD EPYC).", "elastic bands in r²SCAN and then in HSE06, with their ends' relaxations, in our DFT code, 2 runs (129 atoms): 372 to 735 s each on 16 vCPUs (AMD EPYC).", "HSE06 single point, in our DFT code (129 atoms): 24 s on 16 vCPUs (AMD EPYC).", "r²SCAN single points that test a closed shell against spin-polarised states, in our DFT code (433 atoms): 332 s on 16 vCPUs (AMD EPYC).", "r²SCAN and HSE06 single points that test a closed shell against spin-polarised states, in our DFT code, 2 runs (129 atoms): 150 to 152 s each on 16 vCPUs (AMD EPYC)."]}